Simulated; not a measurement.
{"material": "amorphous SiO₂/largely crystalline HfO₂ with an oxide layer of 50% Dy and 50% Gd", "family": "dipole layers between amorphous silica and largely crystalline hafnia", "design": {"dopant": "Dy", "codopant": "Gd", "share": 50}, "added_cations_1e14_per_cm2": {"Dy": 3.63, "Gd": 3.63}, "method": "Learned potentials made this structure. NEP89 quenched the two films, and PET-MAD relaxed them, and then, with every mass set to 25 u, melted the middle of the stack at 5000 K, held it at 3200 K for 4.5 ps, cooled it to 1400 K in 9 ps and then to 100 K, and relaxed it. r²SCAN in VASP at 420 eV (PAW, Γ point, dipole correction) then relaxed it for up to 12 steps, towards 0.12 eV/Å. Atoms tagged 0 stayed where the potentials put them, and those tagged 2 moved as one body. A threshold shift is the vacuum step of a blank, which is the same stack with a layer of HfO₂, less this stack's. The learned potential is poor for open 4f shells, so it melted Y in place of Dy, and only the DFT relaxation tells the two apart. There Dy is trivalent, with its 4f electrons held in the core, so their levels are left out of the gap. The learned potential is poor for open 4f shells, so it melted Y in place of Gd, and only the DFT relaxation tells the two apart. There Gd is trivalent, with its 4f electrons held in the core, so their levels are left out of the gap. Our DFT code has no PAW file of Eu, Gd or Yb with 4f in the core, so VASP calculated these cells. The undoped ones are our DFT code's.", "check_against_measurements": "This method missed its check: for six elements, differences between mean shifts were 0.32 V off, where 0.25 was allowed and predicting no change gives 0.44. That supports a large change's direction, and not its size. The other quantities are unchecked. Measured with Dy alone, in other stacks: about −0.25 V from a 1 nm cap, of which an unknown share reached the interface (Van Elshocht et al., Journal of Vacuum Science and Technology B 27, 209, 2009). Measured with Gd alone, in other stacks: about −0.35 V from a cap of unknown dose, though +0.11 V without the gate's silicon overlayer (Caraveo-Frescas et al., Applied Physics Letters, 2012).", "limits": "There is no silicon channel, gate metal or fixed charge, and the layer was put at the interface by hand. The potentials have no explicit long-range electrostatics. PET-MAD's energies favour large dipoles more than r²SCAN's do, so it probably exaggerates differences between layers. The slab's free faces can set its gap. The melt's height is fixed by an assumed volume for each oxide, which the added thickness mostly repeats.", "note": "This is one small glass. Its step scatters from glass to glass by 0.6 to 1.2 V, depending on the layer, so only the mean of many is a prediction. A state's shares are of its weight inside VASP's PAW spheres, and another division would give other shares.", "caution": "Some of these results are doubtful; see the notes after them.", "zero_of_the_shifts": "The blank only adds HfO₂ to HfO₂, which should shift nothing, yet its vacuum step lies 0.26 ± 0.05 V from that of the stack with no layer, for an unknown cause. So the zero of these shifts is unsure by about that much, and those from the blank were mostly more negative than the measured ones.", "threshold_shift_of_all_cells_V": {"mean": -0.397, "standard_error": 0.07, "cells": 128, "mean_from_the_stack_with_no_layer": -0.133}, "r2SCAN": {"vacuum_step_hafnia_less_silica_eV": -1.331, "slab_gap_eV": 4.466, "highest_filled_state_shares": {"O": 0.94, "Si": 0.0, "Hf": 0.06, "Dy": 0.0, "Gd": 0.0}, "lowest_empty_state_shares": {"O": 0.12, "Si": 0.0, "Hf": 0.81, "Dy": 0.06, "Gd": 0.01}, "threshold_shift_V": -0.169, "largest_force_left_eV_per_angstrom": 0.114, "dopants": {"Dy": {"effective_coordination_number": 5.36, "oxygen_bond_angstrom": 2.264, "share_of_its_oxygens_on_Si": 0.55, "share_of_its_oxygens_on_Hf": 0.45}, "Gd": {"effective_coordination_number": 5.08, "oxygen_bond_angstrom": 2.288, "share_of_its_oxygens_on_Si": 0.58, "share_of_its_oxygens_on_Hf": 0.42}}, "Si_O_Si_bridges": 41, "oxygens_on_one_Si": 14, "O_O_bonds": 0}, "structure_from_the_learned_potentials": {"cell_angstrom": [10.5, 10.5, 29.0], "elements": "O Si O O O O Si O O O Si O O O Si O O Si O Si O Si O O O Si O Si Si O Si Si O O O O Si O O O O O Si O O O O O Si Si Si Si O O O O O O O O Si O O Si Si Si O O Si O Si O O Hf O Hf Hf Hf Hf O Hf O Hf Hf O O Hf O Hf O Hf O Hf O O Hf O O O Hf O Hf O O O O O O O O O O Hf O O O O O O O O O O O Hf Hf Hf O Hf O O Hf O O O O Hf O Hf O Hf O O O O Dy Gd O Gd O O O Gd Dy Gd O Dy O O O O O O Dy", "tags": "01010000100110100100010101110100001000111101111011010101101111101001001111221122122112121211222211111221222112212122211112221221111212111222212111111111111111111111", "positions_angstrom": [[2.121, 7.28, 5.127], [6.64, 8.714, 9.85], [10.264, 1.556, 7.862], [3.256, 1.693, 14.35], [2.691, 8.242, 7.616], [8.355, 8.876, 6.681], [4.831, 10.38, 6.01], [0.05, 10.174, 5.901], [6.338, 10.118, 10.623], [6.27, 8.581, 8.249], [0.687, 0.964, 6.638], [1.368, 9.595, 10.748], [1.442, 2.508, 9.795], [10.127, 7.461, 5.498], [1.142, 8.014, 11.147], [0.096, 8.623, 7.914], [5.405, 4.219, 6.276], [4.792, 5.06, 10.021], [1.073, 3.748, 7.466], [0.381, 2.865, 8.621], [3.674, 9.359, 5.432], [9.927, 4.66, 10.527], [3.021, 3.514, 5.604], [8.194, 8.365, 10.15], [0.8, 4.905, 5.143], [8.131, 6.519, 14.098], [6.875, 7.42, 14.649], [2.12, 0.734, 13.675], [0.868, 6.426, 5.71], [5.879, 4.438, 11.024], [1.425, 3.586, 5.891], [3.498, 0.993, 8.233], [4.831, 1.484, 5.536], [4.603, 10.494, 7.603], [5.909, 7.576, 10.729], [6.742, 6.724, 6.519], [9.913, 8.779, 6.451], [4.023, 2.496, 7.835], [3.435, 0.678, 9.798], [3.611, 3.861, 10.106], [6.529, 1.856, 11.828], [9.131, 6.011, 10.204], [6.857, 8.356, 6.763], [3.879, 6.23, 10.731], [2.044, 7.498, 12.354], [9.633, 3.631, 9.313], [7.966, 6.634, 12.436], [1.055, 6.288, 7.329], [4.49, 7.5, 11.52], [8.775, 7.26, 11.168], [1.317, 7.613, 8.219], [5.272, 7.172, 14.64], [0.813, 2.128, 5.488], [3.282, 2.027, 19.055], [2.126, 0.716, 7.381], [2.769, 0.706, 12.16], [2.235, 3.348, 12.26], [6.137, 9.443, 5.767], [7.946, 10.183, 12.835], [1.39, 7.264, 9.758], [2.853, 10.175, 10.914], [1.038, 4.925, 10.556], [4.727, 7.27, 13.107], [5.452, 5.758, 6.89], [6.649, 0.265, 12.115], [3.242, 7.932, 6.098], [4.287, 6.706, 6.283], [3.85, 8.952, 11.156], [4.372, 2.923, 6.292], [5.309, 5.519, 8.496], [2.098, 3.717, 10.702], [10.142, 7.911, 11.77], [9.265, 9.64, 18.0], [6.198, 3.516, 19.627], [2.6, 3.484, 21.852], [4.351, 4.898, 22.338], [2.619, 3.804, 19.501], [9.787, 3.733, 19.537], [4.35, 10.145, 22.352], [6.105, 6.01, 22.058], [5.81, 8.323, 19.694], [9.599, 3.48, 21.856], [0.85, 4.895, 22.338], [2.388, 8.815, 19.689], [2.509, 9.795, 14.347], [2.6, 0.758, 22.056], [7.674, 6.056, 18.322], [4.349, 8.771, 23.823], [10.168, 8.086, 16.93], [7.846, 3.522, 23.811], [9.53, 8.821, 19.84], [6.653, 4.256, 17.766], [9.601, 2.229, 23.44], [2.6, 8.732, 21.868], [4.347, 3.526, 23.809], [0.851, 10.144, 22.352], [7.91, 1.08, 16.364], [7.851, 4.672, 20.132], [8.492, 7.158, 16.935], [0.949, 4.736, 16.834], [2.951, 4.864, 17.713], [7.852, 4.896, 22.341], [0.85, 6.33, 23.869], [6.064, 9.69, 18.265], [4.351, 1.087, 23.868], [6.098, 3.486, 21.854], [6.098, 8.733, 21.868], [3.03, 9.47, 17.914], [5.848, 6.913, 18.186], [0.851, 1.086, 23.87], [0.853, 3.524, 23.809], [4.634, 8.43, 15.518], [2.601, 7.477, 23.447], [4.67, 1.113, 16.456], [7.856, 6.33, 23.872], [9.6, 0.753, 22.06], [6.102, 0.758, 22.058], [0.765, 9.935, 20.294], [0.919, 3.278, 18.295], [6.035, 1.656, 19.012], [10.406, 9.284, 15.371], [9.602, 6.008, 22.054], [9.599, 8.729, 21.867], [4.35, 6.331, 23.867], [7.738, 0.54, 18.32], [7.849, 10.143, 22.354], [6.101, 2.234, 23.439], [9.54, 5.061, 18.063], [4.359, 0.527, 18.402], [7.961, 10.111, 20.227], [4.657, 5.907, 15.468], [2.601, 2.234, 23.437], [4.272, 9.904, 20.214], [2.599, 6.01, 22.053], [1.295, 6.836, 16.335], [5.346, 3.451, 13.896], [4.416, 10.372, 14.951], [7.851, 1.084, 23.873], [9.602, 7.476, 23.447], [0.851, 8.771, 23.823], [6.102, 7.479, 23.449], [5.392, 0.094, 13.245], [7.846, 8.77, 23.825], [4.494, 4.467, 20.103], [9.518, 4.072, 11.972], [1.105, 7.791, 14.248], [9.023, 0.378, 14.527], [8.644, 2.239, 18.909], [4.025, 3.663, 15.566], [1.995, 4.191, 15.168], [3.849, 7.424, 19.567], [10.087, 3.767, 15.778], [8.053, 3.319, 16.032], [3.808, 6.965, 17.347], [4.411, 2.502, 12.275], [0.611, 7.845, 18.828], [0.281, 3.398, 13.74], [8.617, 2.468, 14.022], [0.602, 1.188, 13.781], [7.738, 4.996, 14.486], [0.937, 4.722, 20.299], [9.654, 6.861, 14.46], [7.855, 7.498, 19.758], [7.343, 3.788, 12.622]]}, "structure_after_r2SCAN": {"cell_angstrom": [10.5, 10.5, 29.0], "elements": "O Si O O O O Si O O O Si O O O Si O O Si O Si O Si O O O Si O Si Si O Si Si O O O O Si O O O O O Si O O O O O Si Si Si Si O O O O O O O O Si O O Si Si Si O O Si O Si O O Hf O Hf Hf Hf Hf O Hf O Hf Hf O O Hf O Hf O Hf O Hf O O Hf O O O Hf O Hf O O O O O O O O O O Hf O O O O O O O O O O O Hf Hf Hf O Hf O O Hf O O O O Hf O Hf O Hf O O O O Dy Gd O Gd O O O Gd Dy Gd O Dy O O O O O O Dy", "tags": "01010000100110100100010101110100001000111101111011010101101111101001001111221122122112121211222211111221222112212122211112221221111212111222212111111111111111111111", "positions_angstrom": [[2.121, 7.28, 5.127], [6.678, 8.842, 9.825], [10.264, 1.556, 7.862], [3.409, 1.976, 14.299], [2.691, 8.242, 7.616], [8.355, 8.876, 6.681], [4.831, 10.38, 6.01], [0.05, 10.174, 5.901], [6.412, 10.266, 10.587], [6.27, 8.581, 8.249], [0.687, 0.964, 6.638], [1.445, 9.715, 10.761], [1.457, 2.541, 9.796], [10.127, 7.461, 5.498], [1.22, 8.13, 11.122], [0.096, 8.623, 7.914], [5.405, 4.219, 6.276], [4.804, 5.155, 10.021], [1.073, 3.748, 7.466], [0.381, 2.865, 8.621], [3.674, 9.359, 5.432], [9.978, 4.781, 10.417], [3.021, 3.514, 5.604], [8.241, 8.502, 10.064], [0.8, 4.905, 5.143], [8.298, 6.737, 13.962], [7.108, 7.727, 14.522], [2.24, 1.013, 13.686], [0.868, 6.426, 5.71], [5.88, 4.53, 11.033], [1.425, 3.586, 5.891], [3.498, 0.993, 8.233], [4.831, 1.484, 5.536], [4.603, 10.494, 7.603], [5.96, 7.717, 10.723], [6.742, 6.724, 6.519], [9.913, 8.779, 6.451], [4.023, 2.496, 7.835], [3.488, 0.761, 9.801], [3.629, 3.964, 10.067], [6.681, 2.053, 11.772], [9.204, 6.142, 10.058], [6.857, 8.356, 6.763], [3.942, 6.354, 10.744], [2.139, 7.607, 12.313], [9.636, 3.669, 9.288], [8.044, 6.76, 12.309], [1.055, 6.288, 7.329], [4.548, 7.638, 11.525], [8.856, 7.386, 11.041], [1.317, 7.613, 8.219], [5.502, 7.476, 14.59], [0.813, 2.128, 5.488], [3.622, 2.577, 18.911], [2.126, 0.716, 7.381], [2.814, 0.903, 12.149], [2.249, 3.535, 12.218], [6.137, 9.443, 5.767], [8.053, 10.402, 12.789], [1.472, 7.354, 9.757], [2.918, 10.314, 10.962], [1.088, 5.006, 10.36], [4.849, 7.436, 13.106], [5.452, 5.758, 6.89], [6.755, 0.461, 12.057], [3.242, 7.932, 6.098], [4.287, 6.706, 6.283], [3.934, 9.112, 11.218], [4.372, 2.923, 6.292], [5.309, 5.519, 8.496], [2.113, 3.797, 10.642], [10.205, 8.032, 11.663], [9.627, 10.205, 17.915], [6.521, 4.074, 19.536], [2.948, 4.079, 21.741], [4.699, 5.493, 22.227], [2.927, 4.319, 19.439], [10.101, 4.278, 19.476], [4.698, 10.74, 22.24], [6.453, 6.605, 21.947], [6.138, 8.874, 19.616], [9.947, 4.075, 21.745], [1.198, 5.49, 22.227], [2.734, 9.397, 19.586], [2.66, 10.082, 14.371], [2.948, 1.353, 21.944], [8.017, 6.615, 18.262], [4.697, 9.366, 23.712], [10.484, 8.598, 16.925], [8.194, 4.118, 23.7], [9.895, 9.417, 19.759], [6.962, 4.849, 17.732], [9.949, 2.824, 23.329], [2.948, 9.327, 21.757], [4.695, 4.121, 23.698], [1.199, 10.739, 22.24], [8.112, 1.467, 16.316], [8.174, 5.247, 20.053], [8.818, 7.681, 16.842], [1.191, 5.162, 16.78], [3.194, 5.352, 17.667], [8.2, 5.491, 22.23], [1.198, 6.925, 23.758], [6.414, 10.233, 18.216], [4.699, 1.682, 23.757], [6.445, 4.081, 21.743], [6.446, 9.328, 21.757], [3.378, 10.03, 17.809], [6.186, 7.449, 18.154], [1.199, 1.681, 23.759], [1.201, 4.119, 23.698], [4.889, 8.766, 15.445], [2.949, 8.072, 23.336], [4.933, 1.549, 16.335], [8.204, 6.925, 23.761], [9.948, 1.348, 21.949], [6.45, 1.353, 21.947], [1.122, 10.532, 20.195], [1.201, 3.748, 18.286], [6.358, 2.229, 18.866], [10.587, 9.536, 15.219], [9.95, 6.603, 21.943], [9.946, 9.324, 21.756], [4.698, 6.926, 23.756], [8.061, 1.073, 18.268], [8.197, 10.738, 22.242], [6.449, 2.829, 23.328], [9.898, 5.636, 18.042], [4.708, 1.072, 18.3], [8.35, 10.719, 20.152], [4.954, 6.233, 15.489], [2.949, 2.829, 23.326], [4.612, 10.482, 20.116], [2.947, 6.605, 21.942], [1.478, 7.227, 16.312], [5.501, 3.71, 13.818], [4.563, 10.704, 14.928], [8.199, 1.68, 23.762], [9.95, 8.071, 23.336], [1.199, 9.366, 23.712], [6.45, 8.074, 23.338], [5.489, 0.339, 13.195], [8.194, 9.365, 23.714], [4.81, 5.013, 19.996], [9.626, 4.299, 11.912], [1.254, 7.974, 14.218], [9.16, 0.678, 14.466], [8.914, 2.851, 18.729], [4.236, 3.976, 15.53], [2.204, 4.602, 15.108], [4.182, 7.998, 19.499], [10.305, 4.167, 15.783], [8.265, 3.712, 16.05], [4.16, 7.357, 17.328], [4.536, 2.74, 12.184], [0.973, 8.418, 18.801], [0.415, 3.747, 13.714], [8.804, 2.802, 13.995], [0.748, 1.535, 13.844], [7.844, 5.26, 14.429], [1.263, 5.285, 20.204], [9.857, 6.977, 14.242], [8.214, 8.098, 19.65], [7.465, 3.994, 12.597]]}, "notes_on_the_results": {"known_limit": "Where our DFT code holds a lanthanide's 4f shell in the core, it uses pslibrary's PAW files with an added f projector. That projector was set by agreement with VASP, so a repeat in VASP isn't wholly independent. "}, "run_times": ["melt and quench of 2 cells with the learned potential PET-MAD, 64 runs (164 atoms): 2,118 to 5,476 s each on 4 vCPUs (AMD EPYC, Intel Xeon).", "r²SCAN relaxation in VASP, 128 runs (164 atoms): 1,031 to 5,583 s each on 16 vCPUs (AMD EPYC, Intel Xeon).", "HSE06 single point in VASP, 4 runs (164 atoms): 1,487 to 2,239 s each on 16 vCPUs (AMD EPYC)."]}